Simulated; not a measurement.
{"title": "Ligand's removal by a hydrogen atom, on α-cristobalite SiO₂(101) with 4.9 single silanols per nm²: first HfCl₄ binds at O–H and loses Cl as HCl; and in this step an H atom takes the grafted group's Cl, as HCl", "sort": "ligand's removal by a hydrogen atom", "process": "Steps of this sort occur in a plasma's half-cycle of atomic layer deposition. These molecules and this surface are one of many combinations that were calculated for comparison, and need not be a working process.", "equation": "O–HfCl₃* + H → O–HfCl₂* + HCl", "notation": "A star marks what is bound to the surface. The atoms before a grafted atom count the surface's hydrogens that its ligands have taken, and it may be bonded to more.", "surface": "α-cristobalite SiO₂(101) with 4.9 single silanols per nm², carrying the product of O–H* + HfCl₄ → O–HfCl₃* + HCl. Its Hf atom is bonded to one O and one OH of the face's own", "molecules": ["HfCl₄, hafnium tetrachloride", "H, hydrogen atom", "HCl, hydrogen chloride"], "series": [{"series": "on α-cristobalite SiO₂(101) with 4.9 single silanols per nm²: first MCl₄ binds at O–H and loses Cl as HCl; and in this step an H atom takes the grafted group's Cl, as HCl", "what_changes": "the central atom M", "here": "Hf"}, {"series": "on α-cristobalite SiO₂(101) with 4.9 single silanols per nm²: first HfL₄ binds at O–H and loses L as HL; and in this step an H atom takes the grafted group's L, as HL", "what_changes": "the ligand L", "here": "Cl"}], "method": {"slab": "The slab was cut from the bulk crystal, with two sheets of tetrahedra. Its lowest layers are held at the bulk's places, and their cut bonds are capped with H. Its top was annealed with the learned potential PET-MAD-S 1.6, and r²SCAN+rVV10 then chose among several forms. The cell has r²SCAN+rVV10's own lattice constants. For this record DFT relaxed all but the 40 held atoms of the slab's 115 (HfSi₃₂H₁₅O₆₄Cl₃), in a periodic cell of 12.86 by 12.86 Å at 99° (1.63 nm²) that is 25 Å high.", "dft": "Plane-wave PAW DFT in our DFT code, with a cutoff of 540 eV (around which the plane waves fade out), the Γ point alone, Gaussian smearing of 0.01 eV and a dipole correction. Each gas is one molecule in a box, at the same cutoff. Structures were converged on r²SCAN+rVV10's own forces, to 0.03 eV/Å unless a doubt says otherwise, by our optimiser, in which a learned potential only chooses the next point. Each energy is then a single point with a search for lower electronic states, magnetic ones included. The values in HSE06-D3(BJ), rev-vdW-DF2, RPBE and ωB97M-V are such single points on r²SCAN+rVV10's structures, and not those methods' own minima or saddles. RPBE has no dispersion term, so can put a state that dispersion binds, as it does a large adsorbed molecule, far too high.", "search": "The radical was set down by rule at the 2 most open sites, and the path was sought in DFT from there, with no wider search. Another path, or another reaction altogether, may exist.", "zero_point_terms": "They are harmonic, from the vibrations of 8 atoms at and around the reacting bonds, with all the others held. Each is for r²SCAN+rVV10's own states, and needn't suit a method whose value is between others.", "warnings": "The optimiser's points go through the program's interface for dynamics, which can warn of a trajectory's energy whenever the search jumps to an unrelated structure. A real change of electronic state at a given structure shows against its single point, and is then listed as a doubt."}, "known_errors": ["This sort of step hasn't been checked against measurements. Where 17 of our saddles' energies from the gas were set against experiments, mostly for small molecules on silicon and metals, r²SCAN+rVV10 was off by 0.38 eV on average (70% of their mean size), and too low in 16. On the same structures the error was 0.30 eV (55%) in rev-vdW-DF2, 0.28 eV (51%) in RPBE.", "On our structures, mostly of non-metals, VASP's single points repeated 133 of r²SCAN+rVV10's barriers to 0.008 eV on average (1% of their mean size), and 159 reaction energies to 0.012 eV (1%). A finer k-mesh moved such values by under 0.01 eV on average (under 1%), and by 0.17 eV at most.", "Energies are electronic ones, extrapolated to no smearing, with no zero-point, thermal or entropy terms and no spin–orbit coupling. They hold for this slab and coverage, and the slab's size wasn't varied for this case."], "doubts": ["Some of these results are doubtful; see the notes after them."], "reacting_bonds": {"site_and_mechanism": "at the ligand's Cl", "bonds_to_form": ["H116–Cl113"], "bonds_free_to_break_or_stay": ["Hf112–Cl113"]}, "outcome": "No saddle was found. The path rose to a shallow minimum 0.31 eV above its start. So as far as it was followed, the step needs only the rise to the products apart. The rest of the way to the gas wasn't calculated.", "values": [{"quantity": "rise with no saddle", "definition": "The energy of the products apart less that of the path's start. r²SCAN+rVV10 found no saddle on the way. The other methods didn't test for one.", "eV": {"r²SCAN+rVV10": 0.86, "HSE06-D3(BJ)": 0.82, "rev-vdW-DF2": 0.73, "RPBE": 0.64, "ωB97M-V": null}, "agreement": "The slab's 3 methods with dispersion span 0.13 eV, or 15% of r²SCAN+rVV10's value.", "zero_point_term_to_add_eV": {"r²SCAN+rVV10": 0.13}}, {"quantity": "largest rise", "definition": "Each method's own largest rise from one state to a later one, between the reactants and the products, among the states that it calculated. In r²SCAN+rVV10 it's from the path's start to the products apart.", "eV": {"r²SCAN+rVV10": 0.86, "HSE06-D3(BJ)": 0.83, "rev-vdW-DF2": 0.73, "RPBE": 0.68, "ωB97M-V": null}, "agreement": "The slab's 3 methods with dispersion span 0.13 eV, or 15% of r²SCAN+rVV10's value.", "zero_point_term_to_add_eV": {"r²SCAN+rVV10": 0.13}}, {"quantity": "adsorption energy", "definition": "The energy of the path's start less that of the reactants apart. It's negative where the gas binds, before it reacts. That state is only where the aimed path led, and no other place was searched.", "eV": {"r²SCAN+rVV10": -0.01, "HSE06-D3(BJ)": 0.01, "rev-vdW-DF2": -0.01, "RPBE": 0.04, "ωB97M-V": null}, "agreement": "The slab's 3 methods with dispersion lie on both sides of zero, and span 0.02 eV.", "zero_point_term_to_add_eV": {"r²SCAN+rVV10": 0.01}}, {"quantity": "reaction energy", "definition": "The energy of the products apart less that of the reactants apart. It's negative where the step releases energy. The surface after was relaxed from this path's end, and may not be in its lowest form.", "eV": {"r²SCAN+rVV10": 0.84, "HSE06-D3(BJ)": 0.83, "rev-vdW-DF2": 0.71, "RPBE": 0.68, "ωB97M-V": 0.82}, "agreement": "The slab's 4 methods with dispersion agree on the sign, and span 0.13 eV, or 15% of r²SCAN+rVV10's value. RPBE, without dispersion, has the same sign as r²SCAN+rVV10.", "zero_point_term_to_add_eV": {"r²SCAN+rVV10": 0.14}}, {"quantity": "reaction energy to the lowest product found", "definition": "The same equation's energy, to the lowest product of a separate search over sites and conformers, which was built by rule and relaxed by DFT. No path to that product was calculated. This case's series take this value. Its route or site, before it relaxed: at the ligand's Cl. In it Hf112 is bonded to O98, O104, Cl113 and Cl115.", "eV": {"r²SCAN+rVV10": 0.78, "HSE06-D3(BJ)": 0.77, "rev-vdW-DF2": 0.6, "RPBE": 0.42, "ωB97M-V": 0.74}, "agreement": "The slab's 4 methods with dispersion agree on the sign, and span 0.18 eV, or 23% of r²SCAN+rVV10's value. RPBE, without dispersion, has the same sign as r²SCAN+rVV10."}, {"quantity": "reaction energy before anything leaves", "definition": "The energy of the path's end less that of the reactants apart.", "eV": {"r²SCAN+rVV10": 0.29, "HSE06-D3(BJ)": 0.37, "rev-vdW-DF2": 0.14, "RPBE": 0.34, "ωB97M-V": 0.51}, "agreement": "The slab's 4 methods with dispersion agree on the sign, and span 0.37 eV, or 128% of r²SCAN+rVV10's value. RPBE, without dispersion, has the same sign as r²SCAN+rVV10.", "zero_point_term_to_add_eV": {"r²SCAN+rVV10": 0.11}}, {"quantity": "desorption energy of what leaves", "definition": "The energy of the products apart less that of the path's end. It includes the surface's relaxation afterwards, and no barrier to it was searched for.", "eV": {"r²SCAN+rVV10": 0.55, "HSE06-D3(BJ)": 0.46, "rev-vdW-DF2": 0.57, "RPBE": 0.35, "ωB97M-V": 0.31}, "agreement": "The slab's 4 methods with dispersion agree on the sign, and span 0.26 eV, or 47% of r²SCAN+rVV10's value. RPBE, without dispersion, has the same sign as r²SCAN+rVV10.", "zero_point_term_to_add_eV": {"r²SCAN+rVV10": 0.03}}], "notes": ["ωB97M-V gave no energy for the path's start. Its self-consistent calculation didn't converge."], "states": {"about": "All of these are r²SCAN+rVV10's, unless a key names another method. An atom's number is its place in the cell, and a bonded neighbour is any atom within about 1.3 times the sum of the covalent radii, which at a saddle can be a mere contact. Energies count from the surface before the step, with any arriving gas far away. Stiff vibrations are the harmonic ones above 1300 cm⁻¹, of the atoms around the reacting bonds alone. Atoms' moments are Hirshfeld's. A slab's gap and edges are those of the whole thin slab at its k-points, surface states and underside included, so they aren't the material's own. Where a molecule has no bound empty level, its LUMO is a state of its box. The dipole is the whole cell's, and is positive where its positive end is on top.", "in_order": [{"state": "the surface before the step", "is": "a minimum", "lengths_Å": {"Hf112–Cl113": 2.33}, "stiff_vibrations_per_cm": [3567], "bonded_neighbours_Å": {"Hf112": "O98 1.92, O104 2.35, Cl113 2.33, Cl114 2.36, Cl115 2.38", "Cl113": "Hf112 2.33"}, "bader_charges_e": {"Hf112": 2.55, "Cl113": -0.62}, "gap_eV": {"r²SCAN+rVV10": 5.37, "HSE06-D3(BJ)": 6.35}, "band_edges_from_the_vacuum_eV": {"r²SCAN+rVV10": {"highest_filled": -8.23, "lowest_empty": -2.86}, "HSE06-D3(BJ)": {"highest_filled": -8.85, "lowest_empty": -2.5}}, "dipole_e_Å": -0.46}, {"state": "the arriving gas", "is": "an atom of H", "bonded_neighbours_Å": {"H116": "none"}, "bader_charges_e": {"H116": 0.0}, "moments_muB": {"molecule": 1.0, "H116": 1.0}}, {"state": "the path's start", "is": "a minimum", "energy_eV": -0.01, "lengths_Å": {"H116–Cl113": 2.86, "Hf112–Cl113": 2.33}, "stiff_vibrations_per_cm": [3562], "bonded_neighbours_Å": {"Hf112": "O98 1.92, O104 2.35, Cl113 2.33, Cl114 2.36, Cl115 2.38", "Cl113": "Hf112 2.33", "H116": "none"}, "bader_charges_e": {"Hf112": 2.54, "Cl113": -0.62, "H116": 0.0}, "moments_muB": {"cell": 1.0, "H116": 0.96}, "gap_eV": {"r²SCAN+rVV10": 4.77, "HSE06-D3(BJ)": 5.83}, "dipole_e_Å": -0.48}, {"state": "the path's end", "is": "a minimum", "energy_eV": 0.29, "lengths_Å": {"H116–Cl113": 1.43, "Hf112–Cl113": 2.43}, "stiff_vibrations_per_cm": [3551], "bonded_neighbours_Å": {"Hf112": "O98 1.93, O104 2.28, Cl114 2.39, Cl115 2.41, Cl113 2.43", "Cl113": "H116 1.43, Hf112 2.43", "H116": "Cl113 1.43"}, "bader_charges_e": {"Hf112": 2.32, "Cl113": -0.44, "H116": 0.16}, "moments_muB": {"cell": 1.0, "Hf112": 0.46, "H116": 0.24, "Cl113": 0.18}, "gap_eV": {"r²SCAN+rVV10": 1.53, "HSE06-D3(BJ)": 2.02}, "dipole_e_Å": -0.26}, {"state": "the surface after the step", "is": "a minimum", "stiff_vibrations_per_cm": [3626], "bonded_neighbours_Å": {"Hf112": "O98 1.93, O104 2.27, Cl114 2.36, Cl115 2.40"}, "bader_charges_e": {"Hf112": 2.06}, "moments_muB": {"cell": 1.0, "Hf112": 0.77}, "gap_eV": {"r²SCAN+rVV10": 1.7, "HSE06-D3(BJ)": 2.41}, "band_edges_from_the_vacuum_eV": {"r²SCAN+rVV10": {"highest_filled": -4.31, "lowest_empty": -2.61}, "HSE06-D3(BJ)": {"highest_filled": -4.62, "lowest_empty": -2.21}}, "dipole_e_Å": -0.4}, {"state": "the leaving gas", "is": "a molecule of HCl", "lengths_Å": {"H116–Cl113": 1.28}, "stiff_vibrations_per_cm": [2968], "bonded_neighbours_Å": {"Cl113": "H116 1.28", "H116": "Cl113 1.28"}, "bader_charges_e": {"Cl113": -0.29, "H116": 0.29}, "homo_lumo_gap_eV": {"r²SCAN+rVV10": 7.77, "HSE06-D3(BJ)": 8.29}}]}, "structures": {"about": "Positions in Å of the reacting groups and the atoms that hold them, with the vacuum along +z. The slab is periodic in its plane, so two bonded atoms may be printed a cell apart. The minima and saddles are r²SCAN+rVV10's.", "the path's start": "O98 1.65 11.21 13.82; O104 4.67 11.38 14.10; Hf112 2.71 11.56 15.38; Cl113 0.97 11.87 16.90; Cl114 3.61 9.60 16.33; Cl115 3.59 13.76 15.63; H116 -1.23 12.03 18.71", "the path's end": "O98 1.60 11.18 13.82; O104 4.68 11.38 14.10; Hf112 2.76 11.52 15.32; Cl113 1.05 11.58 17.05; Cl114 3.51 9.48 16.33; Cl115 3.59 13.74 15.74; H116 1.06 10.39 17.85"}, "notes_on_the_results": {"doubts": ["Another proposed path, which might be lower, came to nothing in DFT. The path has a hump, at which no saddle was found."]}, "run_times": ["search for the lowest product with the learned potential PET-MAD and D3(BJ), 2 runs (116 to 117 atoms): 198 to 749 s each on 16 vCPUs (AMD EPYC, Intel Xeon).", "first guesses at the step's saddles with the learned potential PET-MAD and D3(BJ) (117 atoms): 359 s on 16 vCPUs (AMD EPYC).", "relaxations with a learned potential, and not DFT (115 atoms): 51 s on one shared H100.", "checks of the proposed structures with the learned potential PET-MAD and D3(BJ) (117 atoms): 31 s on 8 vCPUs (Intel Xeon).", "r²SCAN+rVV10 relaxation in our DFT code, with the learned potential PET-MAD choosing the steps, 10 runs (112 to 115 atoms): 25 to 386 s each on 16 vCPUs (AMD EPYC).", "r²SCAN+rVV10 single point in our DFT code, with a search for lower electronic states, 12 runs (112 to 116 atoms): 40 to 237 s each on 16 vCPUs (AMD EPYC, Intel Xeon).", "r²SCAN+rVV10 relaxation of a molecule in our DFT code, with the learned potential PET-MAD choosing the steps, 3 runs (1 to 5 atoms): 17 to 31 s each on 8 vCPUs (AMD EPYC).", "r²SCAN+rVV10 single point of a molecule in our DFT code, with a search for lower electronic states, 3 runs (1 to 5 atoms): 23 to 31 s each on 8 vCPUs (AMD EPYC, Intel Xeon).", "r²SCAN+rVV10 search for saddles and their ends in our DFT code, with the learned potential PET-MAD choosing the steps (116 atoms): 13,756 s on 16 vCPUs (AMD EPYC).", "rev-vdW-DF2 single point in our DFT code, with a search for lower electronic states, 2 runs (114 to 115 atoms): 59 to 108 s each on 16 vCPUs (AMD EPYC, Intel Xeon).", "RPBE single point in our DFT code, with a search for lower electronic states, 2 runs (114 to 115 atoms): 58 to 87 s each on 16 vCPUs (AMD EPYC, Intel Xeon).", "HSE06-D3(BJ) single point in our DFT code, with a search for lower electronic states, 2 runs (114 to 115 atoms): 14 to 18 s each on one H200.", "ωB97M-V single point in our DFT code, with a search for lower electronic states, 2 runs (114 to 115 atoms): 35 to 52 s each on one H200.", "rev-vdW-DF2 single point of a molecule in our DFT code, with a search for lower electronic states, 2 runs (1 to 2 atoms): 17 to 18 s each on 8 vCPUs (AMD EPYC, Intel Xeon).", "RPBE single point of a molecule in our DFT code, with a search for lower electronic states, 2 runs (1 to 2 atoms): 9 to 10 s each on 8 vCPUs (AMD EPYC, Intel Xeon).", "HSE06-D3(BJ) single point of a molecule in our DFT code, with a search for lower electronic states, 2 runs (1 to 2 atoms): 9 to 17 s each on 8 vCPUs (AMD EPYC).", "ωB97M-V single point of a molecule in our DFT code, with a search for lower electronic states, 2 runs (1 to 2 atoms): 31 to 43 s each on 8 vCPUs (AMD EPYC, Intel Xeon).", "rev-vdW-DF2 single points on 3 structures in our DFT code, with a search for lower electronic states (116 atoms): 287 s on 16 vCPUs (AMD EPYC).", "RPBE single points on 3 structures in our DFT code, with a search for lower electronic states (116 atoms): 218 s on 16 vCPUs (AMD EPYC).", "HSE06-D3(BJ) single points on 3 structures in our DFT code, with a search for lower electronic states (116 atoms): 51 s on one H200.", "ωB97M-V single points on 3 structures in our DFT code, with a search for lower electronic states (116 atoms): 1,945 s on one H200.", "r²SCAN+rVV10 force constants by finite differences in our DFT code, 4 runs (114 to 116 atoms): 361 to 2,152 s each on 16 vCPUs (AMD EPYC).", "r²SCAN+rVV10 force constants by finite differences in our DFT code, 2 runs (1 to 2 atoms): 34 to 36 s each on 8 vCPUs (AMD EPYC)."]}